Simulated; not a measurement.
{"formula": "Yb2Ti2O7", "space_group": "Fd-3m", "property": "relaxed structure and formation energy", "method": {"name": "r²SCAN", "program": "our DFT code", "known_error": "On oxides and halides in our tests, it missed measured formation enthalpies by 0.07 eV per atom and volumes by 1% on average."}, "notes": ["A learned potential took the relaxation's first steps, and DFT finished it. No distortion of lower symmetry was looked for, except any that an order of spins or orbitals brings, so the crystal may be unstable against one.", "The values with spin–orbit coupling rest on a further run, with no atom moved and the spins started along c. All the others leave it out. In our tests on six compounds, our DFT code and VASP differed by 0.01 eV per atom on average in the coupling's effect on the formation energy.", "The hull is built from a list of measured and predicted phases of these elements, in the same method. Most of those were relaxed by a learned potential and then loosely by DFT, which in a few left the potential's cell as it was.", "In our tests the cohesive energies of 22 transition metals missed by 0.4 eV per atom on average, and a compound carries its elements' errors in proportion.", "A label such as O1 counts that element's sites, in the structure's order.", "The formation energy is relative to fcc Yb, ω-Ti (lower in r²SCAN than its usual form) and O₂ molecules.", "r²SCAN binds trivalent Yb too weakly, by about 0.6 eV for each Yb atom beyond its usual error, and divalent YbCl₂ by 0.4, in our tests against measurement. It also puts Yb's filled 4f levels too high, which narrows the gap of a compound of divalent Yb or closes it.", "Beside the open 4f shell of trivalent Ce, Eu or Yb, the gap in r²SCAN usually opens at the 4f levels, and was 4 to 8 times too narrow in our tests on five oxides.", "With spin–orbit coupling a gap in r²SCAN is usually too narrow, so it needn't be nearer the real one than the gap without.", "r²SCAN can choose the wrong magnetic order, or give one to a crystal that really has none."], "caution": "Some of these results are doubtful; see the notes after them.", "values": {"formation_energy_eV_per_atom": -3.444, "energy_above_hull_meV_per_atom": 0, "cohesive_energy_eV_per_atom": 6.47, "band_gap_eV": 0.67, "gap_is_direct": true, "least_direct_gap_eV": 0.67, "density_g_per_cm3": 7.32, "volume_Å3_per_atom": 11.42, "magnetic_order": "ferromagnetic", "kind_of_order_is_decided_in_this_method": false, "net_moment_μB_per_formula_unit": 2.0, "formation_energy_with_spin_orbit_eV_per_atom": -3.463, "band_gap_with_spin_orbit_eV": 0.57, "dimensions_of_bonding": 3, "is_polar": false, "nearest_neighbours_Å": {"Ti–O": 1.95, "Yb–O": 2.17}, "neighbours": {"Yb": "8 O (2 at 2.17 and 6 at 2.45 Å, the nearest two 180° apart)", "Ti": "6 O at 1.95 Å [TiO₆ octahedron, angles 83 to 97°]", "O1": "4 Yb at 2.17 Å", "O2": "2 Ti at 1.95 Å (130° apart) and 2 Yb at 2.45 Å"}, "shortest_distances_of_other_pairs_Å": {"Yb–Yb": 3.54, "Yb–Ti": 3.54, "Ti–Ti": 3.54}, "lowest_mixture_of_other_formulas": [{"formula": "Yb2TiO5", "space_group": "Pnma", "share_of_atoms": 0.727, "formation_energy_eV_per_atom": -3.469, "structure_is_by_analogy": true}, {"formula": "TiO2", "space_group": "I4_1/amd", "share_of_atoms": 0.273, "formation_energy_eV_per_atom": -3.326, "structure_is_from": "the Materials Project"}], "energy_above_that_mixture_meV_per_atom": -14}, "measured": ["Measured at 293 K: a = 10.034 Å (Uno et al., Journal of the Ceramic Society of Japan 126, 341, 2018; COD 1549366). The relaxed volume is 0.5% smaller. In the measured cell, the relaxed fractional coordinates put every atom within 0.01 Å of its measured place.", "The measured magnetic order is ferromagnetic, in a splayed, ice-like pattern, at 0.1 K, by neutron diffraction, on a powder (Gaudet et al., arXiv:1601.05139, 2016).", "The measured ordered moment of its Yb atoms is 0.95 μB, at 0.06 K, by neutron diffraction, on a powder (Yaouanc et al., arXiv:1602.02025, 2016). In Yb the orbital moment adds to the spin and is the larger, so the measured moment can't be compared with a calculated spin, and any nearness of the two is chance.", "The measured Curie temperature is 0.265 K, by heat capacity, on a powder (quoted by Ross et al., arXiv:1208.2281, 2012).", "A real order can be non-collinear, or repeat over a longer distance than any of the few arrangements that are calculated.", "An ordered moment that is measured by neutrons includes the orbital part, and in an antiferromagnet is lowered by zero-point fluctuations of the spins, while a calculated one is the spin within a sphere.", "Measured: density 7310 kg/m³, or 7.31 g/cm³.", "Measured: density 7310 kg/m³.", "Measured: volume 11.68 Å³/atom (diffraction).", "Measured: volume 11.48 Å³/atom (293 K, diffraction)."], "structure": {"origin_choice": 2, "cell": {"a": 10.016}, "sites": [["Yb", "16c", 0, 0, 0], ["Ti", "16d", 0.5, 0.5, 0.5], ["O", "8a", 0.125, 0.125, 0.125], ["O", "48f", 0.4185, 0.125, 0.125]], "relaxed_in": "r²SCAN", "before_relaxation": {"source": "a measured one from the Crystallography Open Database", "space_group": "Fd-3m", "origin_choice": 2, "cell": {"a": 10.034}, "sites": [["Yb", "16c", 0, 0, 0], ["Ti", "16d", 0.5, 0.5, 0.5], ["O", "8a", 0.125, 0.125, 0.125], ["O", "48f", 0.419, 0.125, 0.125]]}}, "notes_on_the_results": {"notes": ["Through its 8 O, Yb shares edges with 6 Yb and 6 Ti. Through its 6 O, Ti shares edges with 6 Yb, and corners with 6 Ti (Ti–O–Ti 130°).", "The TiO₂ in the mixture lies 14 meV per atom below its usual form, which is in space group P4_2/mnm (COD 9001681).", "Learned potentials relaxed some other structures of this formula and put them higher, and DFT didn't calculate them. The nearest is in space group Cmc2_1, and is estimated to lie about 85 meV per atom higher.", "The relaxed crystal is itself among the listed phases, one from the Materials Project, and the Materials Project or the COD lists a sample in its space group.", "The magnetic order is undecided, since the lowest states are too close to rank with confidence.", "The gap depends on the order: in r²SCAN and on the same k-points, another state, with opposed spins and no net moment, has a gap that is 0.08 eV wider.", "The band gap is direct, at Γ. Both edges of the gap belong to the minority spin."]}, "run_times": {"relaxation_and_ground_state": ["Our DFT code, r²SCAN single point, 6 runs (22 atoms): from 7 s (4×4×4 k-mesh, light settings) to 67 s (6×6×6 k-mesh, spin-polarised) on 4 vCPUs (AMD EPYC), summing to 3.3 min.", "Our DFT code, r²SCAN single point, 4 runs (spin-polarised): from 28 s (44 atoms, 32 k-points, light settings) to 3.5 min (44 atoms, 108 k-points) on 16 vCPUs (AMD EPYC), summing to 5.0 min.", "Our DFT code, r²SCAN relaxation (22 atoms, 4×4×4 k-mesh, spin-polarised, 6 steps): 52 s on 16 vCPUs (Intel Xeon).", "Our DFT code, r²SCAN single point with band energies, 2 runs (22 atoms, 6×6×6 k-mesh, spin-polarised): 15 s (bands at 2 k-points) and 22 s (bands at 32 k-points) on 16 vCPUs (AMD EPYC).", "Our DFT code, r²SCAN single point with band energies (22 atoms, 4×4×4 k-mesh, bands at 8 k-points, spin-polarised): 55 s on 4 vCPUs (AMD EPYC).", "Our DFT code, r²SCAN+SOC single point with band energies, 2 runs (22 atoms, 4×4×4 k-mesh): 3.5 min (with a search for the band edges over many further k-points) and 4.1 min (bands at 8 k-points) on 16 vCPUs.", "Together these used 4.0 vCPU-hours."]}}